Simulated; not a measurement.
{"formula": "Sr2VN3", "space_group": "C2/c", "property": "effective masses", "method": {"name": "r²SCAN without spin–orbit coupling or phonons, as the bare bands' conductivity masses, averaged over each edge's carriers at 300 K", "program": "The DFT code and BoltzTraP2 26.3.1", "known_error": "In our tests against HSE06 with spin–orbit coupling, r²SCAN's mean masses were 8% off for the electrons of 12 semiconductors and 13% off for the holes of nine, which were mostly too light."}, "notes": ["A carrier's mass is the harmonic mean over directions.", "The distance to the next band is the least at one k-point, among the states within 0.1 eV of the edge.", "Coordinates of k are in the reciprocal axes of the conventional cell.", "The remaining notes are on the crystal's structure and ground state.", "The gap in r²SCAN is typically 20 to 30% too narrow, by our tests."], "structure": {"cell": {"a": 5.704, "b": 10.982, "c": 12.293, "beta": 90.82}, "sites": [["Sr", "8f", 0.2452, 0.1109, 0.4228], ["Sr", "8f", 0.246, 0.1974, 0.8537], ["V", "8f", 0.2443, 0.498, 0.3359], ["N", "4e", 0, 0.0227, 0.25], ["N", "4e", 0, 0.5533, 0.25], ["N", "8f", 0.2212, 0.3401, 0.3667], ["N", "8f", 0.2385, 0.0893, 0.0466]], "relaxed_in": "r²SCAN", "starting_structure": "a calculated one from the Materials Project"}, "values": {"electron_mass_mₑ": 0.89, "electron_masses_by_direction_mₑ": {"along a": 0.4, "along c": 1.7, "along b": 3.8}, "electron_density_of_states_mass_mₑ": 1.3, "effective_density_of_conduction_states_at_300_K_per_cm3": 3.6e+19, "conduction_bottom_at": "Γ", "distance_to_the_next_conduction_band_eV": 0.06, "hole_mass_mₑ": 1.5, "hole_masses_by_direction_mₑ": {"at 32° from a": 0.9, "at 32° from the normal to the ab plane": 1.6, "along b": 4.3}, "hole_density_of_states_mass_mₑ": 2.7, "effective_density_of_valence_states_at_300_K_per_cm3": 1.1e+20, "valence_top_at": "near k = (0.04, 0, 0.02)", "distance_to_the_next_valence_band_eV": 0.0}, "ground_state": {"method": "r²SCAN", "program": "dft", "energy_above_hull_meV_per_atom": 0, "magnetic_order": "none"}, "run_times": {"this_property": ["r²SCAN single point with band energies, 2 runs (24 atoms, 30 k-points): 12 s (bands at 1 k-point) and 51 s (bands at 47 k-points) on 4 vCPUs (Intel Xeon 6975P-C).", "r²SCAN single point with band energies, 3 runs (24 atoms, 30 k-points): from 21 s (bands at 274 k-points) to 1.7 min (bands at 320 k-points) on 16 vCPUs, summing to 2.5 min.", "r²SCAN single point with band energies, 2 runs (24 atoms, 30 k-points): 6 s (bands at 249 k-points) and 7 s (bands at 320 k-points) on one H100 GPU.", "BoltzTraP2, band interpolation and Boltzmann transport (24 atoms, 6 bands, 748 irreducible k-points): 23 s on 4 vCPUs (Intel Xeon).", "Together these used 45 vCPU-minutes and 13 s of an H100."]}}